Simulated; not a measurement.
{"formula": "Sr2MgCu3Sb4", "space_group": "P-4m2", "property": "Mössbauer parameters", "of": {"nucleus": "121Sb"}, "method": {"name": "r²SCAN", "program": "dft", "known_error": "In our tests its isomer shifts missed 16 measured ones by 0.5 mm/s on average, and its quadrupole couplings missed 83 measured ones of various elements, three of them Sb's, by 10% in the median."}, "notes": ["The parameters are for atoms at rest. Velocities are for the γ ray of 37.13 keV. The coupling is eQVzz, for the ground level's tabulated quadrupole moment Q of −543 mb (Stone, IAEA, INDC(NDS)-0833, 2021). A site's number counts its element's sites in the structure's order.", "The isomer shift is against InSb, from the density at the nucleus by a straight line that is fitted to the measured shifts of 16 sites. In our tests that line put InSb itself at +0.47 mm/s, and not at zero. How well it ranks similar crystals hasn't been tested.", "Spin–orbit coupling is left out, which can move the gradients at and beside Sb. In our tests it moved some heavy elements' by next to nothing, and Bi's in Bi₂Se₃ by over half."], "structure": {"cell": {"a": 4.626, "c": 11.117}, "sites": [["Sr", "2g", 0, 0.5, 0.2607], ["Mg", "1a", 0, 0, 0], ["Cu", "1b", 0.5, 0.5, 0], ["Cu", "2g", 0, 0.5, 0.6241], ["Sb", "1c", 0.5, 0.5, 0.5], ["Sb", "1d", 0, 0, 0.5], ["Sb", "2g", 0, 0.5, 0.8568]], "relaxed_in": "r²SCAN", "starting_structure": "a calculated one from the Alexandria database"}, "values": {"sites": {"Sb1": {"isomer_shift_mm_per_s": -1.09, "quadrupole_coupling_mm_per_s": 12.02, "Vzz_1e21_V_per_m2": -27.4, "asymmetry": 0, "Vzz_axis": "along c"}, "Sb2": {"isomer_shift_mm_per_s": -1.08, "quadrupole_coupling_mm_per_s": 12.18, "Vzz_1e21_V_per_m2": -27.8, "asymmetry": 0, "Vzz_axis": "along c"}, "Sb3": {"isomer_shift_mm_per_s": 1.86, "quadrupole_coupling_mm_per_s": 3.15, "Vzz_1e21_V_per_m2": -7.18, "asymmetry": 0.12, "Vzz_axis": "at right angles to c"}}, "mean_isomer_shift_mm_per_s": 0.39}, "ground_state": {"method": "r²SCAN", "program": "dft", "energy_above_hull_meV_per_atom": 36, "magnetic_order": "none"}, "notes_on_the_results": {"notes": ["By Löwdin's projections, Sb1's valence shell holds 1.68 s and 3.66 p electrons, of which the p orbital along the axis of Vzz holds 1.43 electrons, and the two across it 1.11 each on average; Sb2's valence shell holds 1.68 s and 3.66 p electrons, of which the p orbital along the axis of Vzz holds 1.43 electrons, and the two across it 1.12 each on average; Sb3's valence shell holds 1.59 s and 4.37 p electrons, of which the p orbital along the axis of Vzz holds 1.50 electrons, and the two across it 1.44 each on average. These counts move charge from anions to cations, so they compare only between sites with like neighbours, and to about 0.03 electron. In our tests such counts followed large changes of a gradient, but not always those of about 10%. In a few test crystals an s electron was worth about −19 mm/s of shift, and a p electron +1."]}, "run_times": {"this_property": ["r²SCAN single point with electric field gradients (10 atoms, 1,620 k-points): 50 s on 16 vCPUs (Intel Xeon).", "r²SCAN single point with electric field gradients (10 atoms, 768 k-points): 99 s on 4 vCPUs (Intel Xeon).", "r²SCAN single point (10 atoms, 384 k-points): 96 s on 4 vCPUs (Intel Xeon).", "Together these used 26 vCPU-minutes."]}}